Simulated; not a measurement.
{"formula": "HfRh6Zn5", "space_group": "Cmmm", "property": "relaxed structure and formation energy", "method": {"name": "r²SCAN", "program": "dft", "known_error": "On alloys and other crystals with few anions or none in our tests, it missed measured formation enthalpies by 0.05 eV per atom and volumes by 1.5% on average. Its competing phases and elements may have used any of our builds. Put on one zero, their energies agreed within 0.13 meV per atom in nine of ten, but about one magnetic run in fifty ended in another state."}, "notes": ["A learned potential took the relaxation's first steps, and DFT finished it. No distortion of lower symmetry was looked for, except any that an order of spins or orbitals brings, so the crystal may be unstable against one.", "The values with spin–orbit coupling rest on a further run, with no atom moved. All the others leave it out.", "The hull is built from a list of measured and predicted phases of these elements, in the same method. Most of those were relaxed by a learned potential and then loosely by DFT, which in a few left the potential's cell as it was.", "In our tests the cohesive energies of 22 transition metals missed by 0.4 eV per atom on average, and a compound carries its elements' errors in proportion.", "The states at the Fermi level are averaged over about 0.1 eV.", "A label such as Rh1 counts that element's sites, in the structure's order.", "The formation energy is relative to hcp Hf, fcc Rh and hcp Zn.", "Our list of phases has no other structure of this formula, so none was compared."], "structure": {"cell": {"a": 4.291, "b": 12.8, "c": 6.063}, "sites": [["Hf", "2a", 0, 0, 0], ["Rh", "4l", 0, 0.5, 0.2588], ["Rh", "8n", 0, 0.1696, 0.2541], ["Zn", "2d", 0, 0, 0.5], ["Zn", "4i", 0, 0.3332, 0], ["Zn", "4j", 0, 0.3344, 0.5]], "relaxed_in": "r²SCAN", "before_relaxation": {"source": "a calculated one from the Alexandria database", "space_group": "Cmmm", "cell": {"a": 4.332, "b": 12.942, "c": 6.139}, "sites": [["Hf", "2a", 0, 0, 0], ["Rh", "4l", 0, 0.5, 0.2583], ["Rh", "8n", 0, 0.1689, 0.2533], ["Zn", "2d", 0, 0, 0.5], ["Zn", "4i", 0, 0.3333, 0], ["Zn", "4j", 0, 0.3338, 0.5]]}}, "values": {"formation_energy_eV_per_atom": -0.622, "energy_above_hull_meV_per_atom": 0, "cohesive_energy_eV_per_atom": 4.49, "band_gap_eV": 0.0, "states_at_fermi_level_per_eV_per_atom": 0.36, "unenhanced_sommerfeld_coefficient_mJ_per_K2_per_mol_of_atoms": 0.84, "density_g_per_cm3": 11.2, "volume_Å3_per_atom": 13.88, "magnetic_order": "none", "formation_energy_with_spin_orbit_eV_per_atom": -0.621, "band_gap_with_spin_orbit_eV": 0.0, "states_at_fermi_level_with_spin_orbit_per_eV_per_atom": 0.36, "dimensions_of_bonding": 3, "is_polar": false, "nearest_neighbours_Å": {"Rh–Zn": 2.58, "Hf–Rh": 2.66}, "neighbours": {"Hf": "8 Rh at 2.66 Å and 6 Zn at 3.03 Å", "Rh1": "6 Zn (2 at 2.58, 2 at 2.60 and 2 at 2.65 Å), 2 Hf at 2.66 Å and 6 Rh (1 at 2.92, 4 at 3.05 and 1 at 3.14 Å)", "Rh2": "7 Zn at 2.58 to 2.64 Å, 1 Hf at 2.66 Å and 6 Rh at 2.97 to 3.08 Å", "Zn1": "8 Rh (4 at 2.60 and 4 at 2.63 Å), 4 Zn at 3.02 Å and 2 Hf at 3.03 Å", "Zn2": "8 Rh (2 at 2.60, 4 at 2.64 and 2 at 2.65 Å), 4 Zn (2 at 3.02 and 2 at 3.03 Å) and 2 Hf at 3.03 Å", "Zn3": "8 Rh (4 at 2.58 and 4 at 2.61 Å) and 6 Zn (2 at 3.02, 2 at 3.03 and 2 at 3.04 Å)"}, "lowest_mixture_of_other_formulas": [{"formula": "HfRh4Zn3", "space_group": "P4/mmm", "share_of_atoms": 0.667, "formation_energy_eV_per_atom": -0.709, "structure_is_from": "OQMD"}, {"formula": "RhZn", "space_group": "Pm-3m", "share_of_atoms": 0.333, "formation_energy_eV_per_atom": -0.436, "structure_is_from": "the Materials Project"}], "energy_above_that_mixture_meV_per_atom": -4}, "notes_on_the_results": {"notes": ["The relaxed crystal is itself among the listed phases, one from Alexandria.", "No lower state came from starting with parallel spins."]}, "run_times": {"relaxation_and_ground_state": ["The learned potential PET-MAD, first guess at the structure, which DFT may not use (12 atoms): 14 s on 4 vCPUs (Intel Xeon).", "r²SCAN single point, 5 runs (12 atoms): from 9 s (192 k-points, light settings) to 53 s (540 k-points) on 4 vCPUs, summing to 1.7 min.", "r²SCAN relaxation (12 atoms, 216 k-points, 4 steps): 17 s on 4 vCPUs (Intel Xeon 6975P-C).", "r²SCAN relaxation (12 atoms, 540 k-points, 4 steps): 18 s on 16 vCPUs (AMD EPYC).", "r²SCAN single point with band energies (12 atoms, 270 k-points, bands at 238 k-points): 35 s on 4 vCPUs (AMD EPYC 9R45).", "r²SCAN single point with density of states (12 atoms, 144 k-points, 1,152-point k-mesh for the density of states): 18 s on 4 vCPUs (AMD EPYC 9R45).", "r²SCAN+SOC single point with density of states (12 atoms, 144 k-points, 1,152-point k-mesh for the density of states): 4 s on one H100 GPU.", "Together these used 17 vCPU-minutes and 4 s of an H100."]}}